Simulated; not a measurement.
{"formula": "TiMo", "space_group": "Pmmn", "property": "electric field gradients and quadrupole couplings", "method": {"name": "r²SCAN", "program": "dft", "known_error": "In our tests on 74 crystals, 83 quadrupole couplings of various elements lay typically 10% from the measured ones, and within 25% four times in five, though small ones can be far off."}, "notes": ["The gradients are for atoms at rest. Vzz is the tensor's principal value of largest size. A coupling is the size of eQVzz/h, for the isotope's tabulated quadrupole moment Q (Stone, IAEA, INDC(NDS)-0833, 2021). A site's number counts its element's sites in the structure's order."], "caution": "Some of these results are doubtful; see the notes after them.", "structure": {"origin_choice": 2, "cell": {"a": 3.162, "b": 4.467, "c": 9.115}, "sites": [["Ti", "2a", 0.25, 0.25, 0.026], ["Ti", "2b", 0.25, 0.75, 0.2527], ["Mo", "2a", 0.25, 0.25, 0.4931], ["Mo", "2b", 0.25, 0.75, 0.741]], "relaxed_in": "r²SCAN", "starting_structure": "a calculated one from the Open Quantum Materials Database"}, "values": {"sites": {"Ti1": {"Vzz_1e21_V_per_m2": 2.64, "asymmetry": 0.23, "Vzz_axis": "along b", "isotope": "49Ti", "quadrupole_coupling_size_MHz": 15.8, "highest_NQR_line_MHz": 3.37}, "Ti2": {"Vzz_1e21_V_per_m2": -1.8, "asymmetry": 0.32, "Vzz_axis": "along b", "isotope": "49Ti", "quadrupole_coupling_size_MHz": 10.7, "highest_NQR_line_MHz": 2.28}, "Mo1": {"Vzz_1e21_V_per_m2": -1.8, "asymmetry": 0.16, "isotope": "95Mo", "quadrupole_coupling_size_MHz": 0.957, "highest_NQR_line_MHz": 0.286}, "Mo2": {"Vzz_1e21_V_per_m2": -2.73, "asymmetry": 0.61, "isotope": "95Mo", "quadrupole_coupling_size_MHz": 1.45, "highest_NQR_line_MHz": 0.409}}}, "ground_state": {"method": "r²SCAN", "program": "dft", "energy_above_hull_meV_per_atom": 30, "magnetic_order": "none"}, "notes_on_the_results": {"notes": ["At Mo1 and Mo2, a coarser mesh of k-points may change the gradient by up to a quarter, or by 0.04 × 10²¹ V/m² where it is small.", "The remaining notes are on the crystal's structure and ground state.", "Another structure of this formula, one from Alexandria in space group Imma, lies 23 meV per atom below the crystal."]}, "run_times": {"this_property": ["r²SCAN single point with electric field gradients, 2 runs (8 atoms): 14 s (1,400 k-points) and 43 s (3,080 k-points) on 16 vCPUs (Intel Xeon)."]}}